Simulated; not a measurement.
{"formula": "Ir2ZnAl", "space_group": "P4/mmm", "property": "phonon-limited electrical resistivity", "method": {"name": "Harmonic phonons and their coupling to the electrons by linear response in r²SCAN, without spin–orbit coupling, and then the Boltzmann equation, whose result our own script scales to the converged plasma energy", "program": "our DFT code", "known_error": "In our tests it gave 0.35 to 1.6 times the measured resistivities of 37 compounds, and typically 0.85 times."}, "notes": ["The mesh of phonons stands for a supercell 12 Å wide. The electrons' smearing of 0.4 eV, with which the phonons were calculated, can hide a weak charge-density wave. For the sums over the Fermi surface, the phonons and their coupling were interpolated onto a much denser mesh.", "The resistivity that is given without an axis is the inverse of the conductivity's mean over directions, the mean free path is a mean too, and the plasma energy a root mean square.", "The mean free path isn't scaled to the converged plasma energy, and its convergence with the mesh for the Fermi surface wasn't checked. With an eighth of the points on the mesh for the Fermi surface, the resistivity comes out within 1%, and the wire's differs by under 1%. The full mesh's density of states is within 3% of the converged one. The phonons' own mesh wasn't refined.", "Spin–orbit coupling is left out, which may matter with Ir.", "In our tests on 20 superconductors, λ in r²SCAN was typically 1.5 times the value inferred from experiment."], "caution": "Some of these results are doubtful; see the notes after them.", "values": {"resistivity_300K_microohm_cm": 2.9, "resistivity_by_axis_300K_microohm_cm": {"a": 2.7, "c": 3.2}, "resistivity_rise_300K_percent_per_K": 0.36, "resistivity_77K_microohm_cm": 0.48, "resistivity_of_8nm_wire_along_best_of_three_axes_300K_microohm_cm": 12, "current_weighted_mean_free_path_300K_nm": 40, "drude_lifetime_300K_fs": 36, "electronic_thermal_conductivity_by_wiedemann_franz_300K_W_per_m_K": 250, "plasma_energy_eV": 6.9, "plasma_energy_by_axis_eV": {"a": 7.1, "c": 6.6}, "root_mean_square_fermi_speed_1e6_m_per_s": 1.07, "states_of_both_spins_at_fermi_level_per_eV_per_atom": 0.22, "electron_phonon_coupling_lambda": 0.12, "transport_electron_phonon_coupling": 0.12, "phonon_energy_below_which_half_of_the_transport_coupling_lies_meV": 14, "phonon_energy_below_which_half_of_the_resistivity_at_77K_lies_meV": 13}, "structure": {"cell": {"a": 2.99, "c": 6.013}, "sites": [["Ir", "2g", 0, 0, 0.255], ["Zn", "1c", 0.5, 0.5, 0], ["Al", "1d", 0.5, 0.5, 0.5]], "relaxed_in": "r²SCAN", "starting_structure": "a calculated one from the Open Quantum Materials Database"}, "ground_state": {"method": "r²SCAN", "program": "our DFT code", "energy_above_hull_meV_per_atom": 0, "magnetic_order": "none"}, "notes_on_the_results": {"notes": ["A separate calculation in PBEsol, with spin–orbit coupling, gave 4.4 μΩ cm at 300 K, so either value may be well off.", "In μΩ cm, the resistivity is 1207 times the transport coupling, λ_tr, over the square of the plasma energy in eV, times 0.95 for how fully 300 K excites the phonons, and times 0.98 for the rest: the current favours the states that scatter least, and the bands change within kT of the Fermi level. The rise with temperature and the value at 77 K are by Ziman's formula, which at 77 K lay 10 to 80% above the full Boltzmann equation in our tests.", "The wire is a square one along a, the best of three directions at right angles, whose walls scatter every electron diffusely. Wires in other directions may differ: in our two tests on cubic metals, they gave up to 7% more in NiAl, and about twice as much in ReO₃.", "The remaining notes are on the crystal's structure and ground state.", "An estimate puts this formula's other structure higher. It rests on a stored DFT result in VASP's r²SCAN, shifted by a fit to the scale of our DFT code's r²SCAN. Only the shift depends on a structure that a learned potential relaxed."]}, "run_times": {"this_property": ["Our DFT code, r²SCAN single point (4 atoms, 192 k-points): 6 s on 4 vCPUs (Intel Xeon).", "Our DFT code, r²SCAN relaxation (4 atoms, 648 k-points, 3 steps): 11 s on 4 vCPUs (Intel Xeon).", "Our DFT code, r²SCAN relaxation (4 atoms, 3,872 k-points, 3 steps): 8 s on 16 vCPUs (Intel Xeon).", "Our DFT code, r²SCAN DFPT electron–phonon coupling with its ground state, Boltzmann resistivity and Eliashberg equations (4 atoms, 864 k-points, 32-point q-mesh, 10,976-point fine k- and q-mesh): 11 min on 16 vCPUs (Intel Xeon).", "Together these used 3.0 vCPU-hours."]}}